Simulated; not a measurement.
{"formula": "Bi12SiO20", "space_group": "I23", "property": "the elastic constants, and the bulk, shear and Young's moduli", "method": {"name": "small strains, starting from the crystal as relaxed in SCAN", "program": "VASP 6.6.1", "run_in": "SCAN", "as_run": ["VASP strained the relaxed crystal, in SCAN."], "in_general": "The cell is strained slightly along each independent direction, its atoms are relaxed, and the elastic constants are read from the stresses, in the ground state's own method and magnetic order. The moduli are Hill's means for a dense polycrystal at 0 K. They say how a perfect crystal gives at first, and nothing of when it yields or breaks. Our DFT code, VASP or ABINIT gives the forces and stresses, and our own scripts fit the constants to them. Outside our DFT code they also relax the atoms, and they correct VASP's stress for its cutoff."}, "notes": ["VASP strained the relaxed crystal, in SCAN."], "structure": {"cell": {"a": 10.12}, "sites": [["Bi", "24f", 0.0151, 0.1745, 0.3179], ["Si", "2a", 0, 0, 0], ["O", "8c", 0.1958, 0.1958, 0.1958], ["O", "8c", 0.406, 0.406, 0.406], ["O", "24f", 0.0144, 0.3663, 0.7514]], "relaxed_in": "SCAN", "starting_structure": "a measured one from the Crystallography Open Database"}, "values": {"bulk_modulus_in_GPa": 69, "shear_modulus_in_GPa": 35, "Young's_modulus_in_GPa": 89}, "notes_on_the_results": {"notes": ["Elastic constants in GPa (atoms relaxed under strains of about 1%): C₁₁ = 136, C₁₂ = 36.1, C₄₄ = 26.9.", "A polycrystal, by Hill's mean: bulk modulus 69.4 GPa, shear modulus 34.5 GPa, Young's modulus 88.9 GPa, Poisson's ratio 0.29."]}, "run_times": {"this_calculation": ["The learned potential PET-OMat, finite-difference Hessian to precondition DFT's relaxation, 3 runs (33 atoms): 8 to 13 s each on 4 vCPUs (Intel Xeon), summing to 34 s.", "VASP, SCAN relaxation in a fixed cell for the elastic constants, 3 runs (33 atoms, 32 k-points): from 9.8 min (3 steps) to 95 min (14 steps) on 16 vCPUs, summing to 3.2 h.", "Together these used 51 vCPU-hours."]}}